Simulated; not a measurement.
{"formula": "YScAg2Ge2", "space_group": "P3m1", "property": "relaxed structure and formation energy", "method": {"name": "r²SCAN", "program": "dft", "known_error": "On alloys and other crystals with few anions or none in our tests, it missed measured formation enthalpies by 0.05 eV per atom and volumes by 1.5% on average. Its competing phases and elements may have used any of our builds. Put on one zero, their energies agreed within 0.13 meV per atom in nine of ten, but about one magnetic run in fifty ended in another state."}, "notes": ["A learned potential took the relaxation's first steps, and DFT finished it. No distortion of lower symmetry was looked for, except any that an order of spins or orbitals brings, so the crystal may be unstable against one.", "The hull is built from a list of measured and predicted phases of these elements, in the same method. Most of those were relaxed by a learned potential and then loosely by DFT, which in a few left the potential's cell as it was.", "In our tests the cohesive energies of 22 transition metals missed by 0.4 eV per atom on average, and a compound carries its elements' errors in proportion.", "The states at the Fermi level are averaged over about 0.1 eV.", "A label such as Ag1 counts that element's sites, in the structure's order.", "The formation energy is relative to hcp Y (ferromagnetic in r²SCAN, unlike the real metal; the moments lower that metal by about 40 meV per Y atom), hcp Sc (ferromagnetic in r²SCAN, unlike the real metal; the moments lower that metal by about 40 meV per Sc atom), fcc Ag and diamond Ge.", "Our list of phases has no other structure of this formula, so none was compared."], "structure": {"cell": {"a": 4.405, "c": 7.11}, "sites": [["Y", "1a", 0, 0, 0], ["Sc", "1a", 0, 0, 0.4994], ["Ag", "1b", "1/3", "2/3", 0.3055], ["Ag", "1c", "2/3", "1/3", 0.7718], ["Ge", "1b", "1/3", "2/3", 0.6935], ["Ge", "1c", "2/3", "1/3", 0.2104]], "relaxed_in": "r²SCAN", "before_relaxation": {"source": "a calculated one from the Open Quantum Materials Database", "space_group": "P3m1", "cell": {"a": 4.447, "c": 7.1}, "sites": [["Y", "1a", 0, 0, 0], ["Sc", "1a", 0, 0, 0.4993], ["Ag", "1b", "1/3", "2/3", 0.3054], ["Ag", "1c", "2/3", "1/3", 0.7747], ["Ge", "1b", "1/3", "2/3", 0.6951], ["Ge", "1c", "2/3", "1/3", 0.212]]}}, "values": {"formation_energy_eV_per_atom": -0.603, "energy_above_hull_meV_per_atom": 58, "cohesive_energy_eV_per_atom": 4.21, "band_gap_eV": 0.0, "states_at_fermi_level_per_eV_per_atom": 0.12, "unenhanced_sommerfeld_coefficient_mJ_per_K2_per_mol_of_atoms": 0.28, "density_g_per_cm3": 6.88, "volume_Å3_per_atom": 19.91, "magnetic_order": "none", "dimensions_of_bonding": 3, "is_polar": true, "nearest_neighbours_Å": {"Ag–Ge": 2.6, "Sc–Ag": 2.89, "Y–Ge": 2.95}, "neighbours": {"Y": "6 Ge (3 at 2.95 and 3 at 3.35 Å), 6 Ag (3 at 3.02 and 3 at 3.34 Å) and 2 Sc at 3.55 and 3.56 Å", "Sc": "6 Ag (3 at 2.89 and 3 at 3.20 Å), 6 Ge (3 at 2.89 and 3 at 3.27 Å) and 2 Y at 3.55 and 3.56 Å", "Ag1": "4 Ge (3 at 2.63 and 1 at 2.76 Å), 3 Sc at 2.89 Å and 3 Y at 3.34 Å", "Ag2": "4 Ge (3 at 2.60 and 1 at 3.12 Å), 3 Y at 3.02 Å and 3 Sc at 3.20 Å", "Ge1": "4 Ag (3 at 2.60 and 1 at 2.76 Å), 3 Sc at 2.89 Å and 3 Y at 3.35 Å", "Ge2": "4 Ag (3 at 2.63 and 1 at 3.12 Å), 3 Y at 2.95 Å and 3 Sc at 3.27 Å"}, "lowest_mixture_of_other_formulas": [{"formula": "ScAgGe", "space_group": "P-62m", "share_of_atoms": 0.5, "formation_energy_eV_per_atom": -0.602, "structure_is_from": "the Materials Project"}, {"formula": "YAgGe", "space_group": "P-62m", "share_of_atoms": 0.5, "formation_energy_eV_per_atom": -0.72, "structure_is_from": "the Materials Project"}], "energy_above_that_mixture_meV_per_atom": 58}, "notes_on_the_results": {"notes": ["No lower state came from starting with parallel spins.", "It has no gap, as the valence and conduction bands overlap, by at least 0.58 eV."]}, "run_times": {"relaxation_and_ground_state": ["The learned potential PET-MAD, first guess at the structure, which DFT may not use (6 atoms): 12 s on 4 vCPUs (AMD EPYC).", "r²SCAN single point, 5 runs (6 atoms): from 9 s (320 k-points, light settings) to 16 s (847 k-points) on 4 vCPUs (AMD EPYC), summing to 64 s.", "r²SCAN relaxation (6 atoms, 450 k-points, 6 steps): 22 s on 4 vCPUs (AMD EPYC).", "r²SCAN single point with band energies, 2 runs (6 atoms, 450 k-points): 12 s (bands at 9 k-points) and 31 s (bands at 254 k-points) on 4 vCPUs (AMD EPYC).", "r²SCAN single point with band energies (6 atoms, 450 k-points, bands at 725 k-points): 21 s on 16 vCPUs (AMD EPYC).", "Together these used 15 vCPU-minutes."]}}